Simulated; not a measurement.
{"formula": "C6H7ClO3", "space_group": "Pnma", "property": "Bader charges", "method": {"name": "r²SCAN+rVV10, with Bader's analysis of the density", "program": "our DFT code", "known_error": "In our tests on over 100 crystals, our DFT code's and VASP's mean charges of an element differed by 0.01 e in the median, and by about 0.3 e at most, in perchlorates, where our DFT code's match a calculation with all the electrons."}, "notes": ["Sites are numbered by element in the order of the structure's list, and are given only where an element's atoms differ by 0.05 e or more.", "A Bader charge is not an oxidation state: in a salt it's usually smaller, and in an alloy it also counts how the atoms share the space.", "Our own script averages the atoms' charges, and gives any maximum of the density on a bond between two like atoms of a non-metal or metalloid to those atoms.", "The remaining notes are on the crystal's structure and ground state.", "In a crystal of molecules, the gap in r²SCAN+rVV10 was typically 35 to 45% narrower than by G₀W₀ in our tests."], "values": {"mean_charges_e": {"C": 0.43, "H": 0.26, "O": -1.2, "Cl": -0.75}, "charges_of_unlike_sites_e": {"C1": 0.67, "C2": 0.0, "C3": 0.7, "C4": 0.59, "C5": 0.06, "C6": 0.54, "H1": 0.62, "H2": 0.09, "H3": 0.13, "H4": 0.63, "H5": 0.17, "H6": 0.07}, "mean_basin_volumes_Å3": {"C": 9.2, "H": 4.9, "O": 15.3, "Cl": 33.4}}, "structure": {"cell": {"a": 9.607, "b": 6.361, "c": 11.071}, "sites": [["C", "4c", 0.0681, 0.25, 0.0417], ["C", "4c", 0.1095, 0.25, 0.2664], ["C", "4c", 0.1255, 0.25, 0.9243], ["C", "4c", 0.1564, 0.25, 0.1397], ["C", "4c", 0.2709, 0.25, 0.9126], ["C", "4c", 0.35, 0.25, 0.0141], ["H", "4c", 0.0912, 0.25, 0.7529], ["H", "4c", 0.1981, 0.25, 0.3275], ["H", "4c", 0.3191, 0.25, 0.8241], ["H", "4c", 0.3743, 0.25, 0.5117], ["H", "4c", 0.4627, 0.25, 0.0147], ["H", "8d", 0.0443, 0.1122, 0.2834], ["O", "4c", 0.0385, 0.25, 0.833], ["O", "4c", 0.2941, 0.25, 0.1237], ["O", "4c", 0.4308, 0.25, 0.437], ["Cl", "4c", 0.1831, 0.25, 0.6033]], "relaxed_in": "r²SCAN+rVV10", "starting_structure": "a measured one from the Crystallography Open Database"}, "ground_state": {"method": "r²SCAN+rVV10", "program": "our DFT code", "energy_above_hull_meV_per_atom": 224, "magnetic_order": "none"}, "notes_on_the_results": {"notes": ["The remaining notes are on the crystal's structure and ground state.", "Its volume ends 5% smaller than in the measured structure from which it began. The calculation leaves out thermal and zero-point expansion."]}, "run_times": {"this_property": ["Our DFT code, r²SCAN+rVV10 single point with Bader charges (68 atoms, 60 k-points): 27 s on 16 vCPUs (AMD EPYC)."]}}